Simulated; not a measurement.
{"formula": "MgTi2O5", "space_group": "P2_1", "property": "electronic permittivity and Born charges", "method": {"name": "HSE06 perturbation theory, with the ions held, on the structure from r²SCAN", "program": "dft", "known_error": "In our tests of HSE06 on 19 crystals without moments, the electronic permittivity was typically 2% from the measured one, and at worst 35% too low."}, "notes": ["The indices and the reflectance, at normal incidence, hold well below the gap and above the vibrations, and the polarisability is by Clausius and Mossotti's relation. A single permittivity is a mean over directions, and the single index and the reflectance follow from the mean electronic permittivity. The principal indices are listed lowest first, and the birefringence is their spread.", "Tensors have x along a and y in the plane of a and b, and a Born tensor is that of the atom at its site's listed position, with a row for each direction of the field. An element's sites are numbered in the structure's order.", "The structure's stability wasn't tested in HSE06.", "The remaining notes are on the crystal's structure and ground state.", "In a wide-gap oxide of Ti, V, Nb, Ta, Mo or W, the gap in r²SCAN is typically 0 to 15% below the measured edge of absorption, by our tests."], "structure": {"cell": {"a": 5.215, "b": 9.976, "c": 10.534, "beta": 96.55}, "sites": [["Mg", "2a", 0.0117, 0.0009, 0.3967], ["Mg", "2a", 0.2316, 0.817, 0.9525], ["Mg", "2a", 0.3398, 1, 0.7331], ["Ti", "2a", 0.1024, 0.3174, 0.3765], ["Ti", "2a", 0.1094, 0.6823, 0.3776], ["Ti", "2a", 0.2237, 0.1882, 0.9571], ["Ti", "2a", 0.3194, 0.4984, 0.9359], ["Ti", "2a", 0.4449, 0.3125, 0.711], ["Ti", "2a", 0.4452, 0.6927, 0.7101], ["O", "2a", 0.0289, 0.0034, 0.5911], ["O", "2a", 0.0713, 0.6267, 0.9827], ["O", "2a", 0.0979, 0.3662, 0.9835], ["O", "2a", 0.1387, 0.1807, 0.7741], ["O", "2a", 0.1482, 0.8183, 0.7633], ["O", "2a", 0.1795, 0.3147, 0.5664], ["O", "2a", 0.1919, 0.6857, 0.5622], ["O", "2a", 0.2603, 0.1397, 0.3515], ["O", "2a", 0.2624, 0.8644, 0.3486], ["O", "2a", 0.2878, 0.5032, 0.7497], ["O", "2a", 0.4044, 0.3659, 0.3159], ["O", "2a", 0.4051, 0.0079, 0.9306], ["O", "2a", 0.4137, 0.6377, 0.3186], ["O", "2a", 0.4787, 0.1816, 0.1059], ["O", "2a", 0.4902, 0.8202, 0.1088]], "relaxed_in": "r²SCAN", "starting_structure": "a calculated one from the Materials Project"}, "values": {"electronic_permittivity": 4.28, "refractive_index": 2.07, "principal_refractive_indices": [2.024, 2.071, 2.111], "birefringence": 0.086, "reflectance_below_the_gap": 0.121, "electronic_polarisability_Å3_per_formula_unit": 11.3, "electronic_permittivity_tensor": [[4.45, 0, -0.03], [0, 4.1, 0], [-0.03, 0, 4.3]], "born_charges_e": [{"site": "Mg1", "mean": 2.26, "tensor": [[2.23, -0.04, -0.23], [0.01, 2.51, 0.06], [-0.01, 0.11, 2.05]]}, {"site": "Mg2", "mean": 2.24, "tensor": [[2.3, 0.16, 0.1], [0.09, 2.07, 0.1], [0.1, 0.22, 2.33]]}, {"site": "Mg3", "mean": 2.27, "tensor": [[2.27, 0.06, 0.14], [-0.02, 2.49, 0.06], [0.01, 0.28, 2.05]]}, {"site": "Ti1", "mean": 4.95, "tensor": [[5.66, -0.37, 0.35], [-0.87, 4.43, 0.35], [-0.08, 0.1, 4.78]]}, {"site": "Ti2", "mean": 5.28, "tensor": [[5.57, 0.5, 0.16], [0.94, 4.51, -0.33], [0.14, -0.33, 5.75]]}, {"site": "Ti3", "mean": 5.57, "tensor": [[5.39, 0.17, 0.16], [0.21, 5.45, -0.53], [0.11, -1.12, 5.87]]}, {"site": "Ti4", "mean": 5.03, "tensor": [[4.94, -0.51, -0.31], [0.51, 5.84, 0.3], [-0.57, 0.59, 4.31]]}, {"site": "Ti5", "mean": 4.7, "tensor": [[5.22, -0.55, -0.64], [-0.55, 3.85, 0.68], [-0.28, 0.59, 5.04]]}, {"site": "Ti6", "mean": 5.14, "tensor": [[5.81, 0.34, -0.02], [0.49, 4.04, -0.62], [0.35, -0.89, 5.56]]}, {"site": "O1", "mean": -2.58, "tensor": [[-1.68, 0.16, -0.02], [0.12, -4.27, -0.05], [0.01, -0.25, -1.79]]}, {"site": "O2", "mean": -2.81, "tensor": [[-4.3, 1.67, 1.27], [2.01, -2.67, -0.8], [1.35, -0.71, -1.46]]}, {"site": "O3", "mean": -2.49, "tensor": [[-2.09, -0.46, 0.44], [-0.68, -4.19, 0.3], [0.54, 0.35, -1.19]]}, {"site": "O4", "mean": -2.76, "tensor": [[-2.39, -0.23, -1.09], [-0.24, -1.48, -0.04], [-0.9, 0.16, -4.41]]}, {"site": "O5", "mean": -2.45, "tensor": [[-3.11, 0.42, -1.1], [0.33, -1.65, 0.05], [-0.89, -0.17, -2.59]]}, {"site": "O6", "mean": -2.66, "tensor": [[-2.51, -0.41, -0.83], [-0.24, -1.54, 0.17], [-0.83, 0.11, -3.94]]}, {"site": "O7", "mean": -2.73, "tensor": [[-2.46, 0.32, -0.84], [0.15, -1.45, -0.23], [-0.92, -0.04, -4.29]]}, {"site": "O8", "mean": -2.23, "tensor": [[-3.31, 0.27, 0.91], [0.16, -2.1, -0.05], [0.81, -0.15, -1.27]]}, {"site": "O9", "mean": -2.21, "tensor": [[-3.29, -0.22, 0.91], [-0.16, -2.06, 0.06], [0.9, 0.11, -1.28]]}, {"site": "O10", "mean": -2.48, "tensor": [[-1.44, -0.09, 0.16], [0.01, -3.05, 0.09], [0.13, 0.05, -2.96]]}, {"site": "O11", "mean": -2.23, "tensor": [[-3.36, 0.39, 0.9], [0.33, -2.14, -0.13], [0.76, -0.13, -1.2]]}, {"site": "O12", "mean": -2.41, "tensor": [[-2.33, 0.58, -0.99], [0.73, -2.44, 0.23], [-0.99, 0.12, -2.47]]}, {"site": "O13", "mean": -2.21, "tensor": [[-3.3, -0.43, 0.91], [-0.36, -2.06, 0.17], [0.9, 0.19, -1.27]]}, {"site": "O14", "mean": -2.77, "tensor": [[-2.12, 0.39, -0.82], [0.36, -1.85, -0.16], [-0.96, -0.17, -4.32]]}, {"site": "O15", "mean": -2.42, "tensor": [[-1.71, -0.04, 0.48], [0, -2.22, 0.23], [0.31, 0.11, -3.32]]}]}, "measured": ["Measured on MgTi2O5 (Cmcm): refractive index 2.23 (at 589 nm, greatest principal value).", "Measured on MgTi2O5 (Cmcm): refractive index 2.19 (at 589 nm, middle principal value)."], "ground_state": {"method": "r²SCAN", "program": "dft", "energy_above_hull_meV_per_atom": 0, "magnetic_order": "none"}, "run_times": {"this_property": ["HSE06 single point (48 atoms, 6 k-points): 51 s on 16 vCPUs (Intel Xeon).", "HSE06 DFPT permittivity and Born charges with their ground state (48 atoms, 6 k-points, further k-points of its own for the field's response): 2.2 min on 16 vCPUs (AMD EPYC).", "Together these used 49 vCPU-minutes."]}}